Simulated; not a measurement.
{"molecule": "YO(OH)", "what": "How hydroxooxoyttrium ionises, takes up an electron and breaks into ions, in the gas", "formula": "HO2Y", "ligands": {"OH": "hydroxo"}, "about": "Each species is calculated as one molecule in vacuum, in its lowest form found. Molecules are chosen to fill series, and some have never been made.", "series": ["The ions of MO(OH), in the gas", "The ions of Y(O)X, in the gas", "Ions by the loss of O from MO(OH), in the gas", "Ions by the loss of O from Y(O)X, in the gas", "Ions by the loss of OH from MO(OH), in the gas", "Ions by the loss of X from Y(O)X, in the gas"], "method": {"program": "PySCF 2.15.1, with density fitting. Our own code converges most of its orbitals, by direct minimisation, moves the atoms, and does some of its sums in a faster order.", "structures": "Relaxed in ωB97X-D3(BJ) and def2-TZVP (def2-SVP on C and H past 12 atoms), with core potentials beyond Kr, and with diffuse s and p functions for an anion. Differences of its forces gave the harmonic vibrations. Hirshfeld's charges and spins rest on spherical, spin-restricted Hartree–Fock atoms in their ground configurations, with fractional fillings.", "search": "A neutral's shapes, conformers and spins were searched with the learned potential OrbMol-v2, and then with DFT. Each ion was relaxed in its likely spins, first in def2-SVP, from the neutral's structure, from forms that the potential proposed and, with up to 8 atoms, from stretched and bent ones. It's the lowest form that any start reached, even if its bonds changed. Other isomers weren't searched for, and may lie lower.", "energies": "Differences of single points on those structures, with all electrons and scalar relativity (X2C), in x2c-TZVPPall with diffuse s, p and d functions (on H, x2c-TZVPall with a diffuse s). Each electronic state is the lowest found in ωB97X-D3(BJ), and the other methods start from it. Open shells are unrestricted, and so is a singlet where that was found to lower it. The main method is ωB97M-V, whose VV10 term is added after convergence, and B2GP-PLYP is a double hybrid. Each species has the spin that is lowest in ωB97M-V, unless all three other functionals put another lower. PBE0, and r²SCAN more so, tend to spread a hole or an extra electron too widely, which makes such ions too stable. An anion counts only if it holds its electron, in ωB97M-V and at its own structure, since the energy of one that doesn't depends on the basis.", "CCSD(T)": "On BHandHLYP's determinant of the same state, in x2c-QZVPPall with diffuse s to f functions (on H, x2c-TZVPPall with diffuse s and p). The empty orbitals are cut to the natural ones with fillings over about 10⁻⁴, and MP2 adds the rest. The valence is correlated, with the outer core of groups 1 to 12 and the filled d shell of groups 13 and 14. It isn't extrapolated to a complete basis.", "shared_terms": "Every method's value includes the same spin–orbit shift, from two-component X2C with Boettger's screening, in a split-valence basis, with 30% exact and 70% non-collinear Slater exchange, whose spin part is scaled where a transition metal's spin would otherwise change. In tests that scaling itself lowered a state by up to 0.14 eV (2% of an ionisation energy), and which states had it isn't recorded. The shift can also miss much of a degenerate level's lowering, which matters most in small radicals of heavy metals. Adiabatic values and thresholds are for 0 K, with the same unscaled zero-point energies. Vertical ones have none. An affinity is positive where the anion lies below the neutral.", "neutrals_whose_search_was_refined_in_PBE0-D3(BJ)_in_dft": ["OH"]}, "checks_against_measurements": ["On 24 measured vertical ionisation energies of transition metals' compounds (d⁰ and d¹⁰ halides and oxides, metallocenes and two carbonyls), ωB97M-V is off by a mean of 0.22 eV (2.3%), which passes the limit of 5% that was set beforehand, as do its trends. It had no case like this one, so this counts as unchecked.", "On 23 measured adiabatic ionisation energies of transition metals' compounds (small oxides, carbonyls, Cp compounds and three monofluorides), ωB97M-V is off by a mean of 0.22 eV (2.9%), which passes the limit of 5% that was set beforehand, as do its trends. It had no case like this one, so this counts as unchecked.", "On 36 measured adiabatic electron affinities of transition metals' compounds (mostly oxides and carbonyls, with only two halides), ωB97M-V is off by a mean of 0.20 eV (9.8%), which passes the limit of 12% that was set beforehand, as do its trends. It had no case like this one, so this counts as unchecked.", "On 14 measured vertical detachment energies (two thirds of them of metal halides' closed-shell anions), ωB97M-V is off by a mean of 0.13 eV (2.7%), but that is too few to judge. It gave no value for 1 more. Its mean signed error is -2.0%, and its largest is 0.22 eV. Its differences between related molecules are 17% off, and 5 of the 5 that are clearly not zero have the right sign. The other methods' mean errors are PBE0-D3(BJ) 11.1% on 14, r²SCAN-D4 15.0% on 14, B2GP-PLYP-D3(BJ) 5.4% on 14, CCSD(T) 1.2% on 14.", "On 16 measured thresholds of dissociative ionisation (of halomethanes, three hydrides and three carbonyls), ωB97M-V is off by a mean of 0.25 eV (2.1%), which passes the limit of 3% that was set beforehand, as do its trends. It had no case like this one, so this counts as unchecked.", "Vertical affinities and the other thresholds have no check of their own."], "check_of_the_search": "120 of these molecules, of up to 25 atoms, were drawn at random and calculated again from other starts, with twice the search. Of 63 main-group ones, 59 kept their ionisation energies and adiabatic affinity within 0.05 eV (about 0.5% of an ionisation energy), and in 1 a value changed by over 0.2 eV or only one search found the ion. Of 57 with a transition metal, 54 kept their ionisation energies and adiabatic affinity within 0.05 eV (about 0.5% of an ionisation energy), and in none a value changed by over 0.2 eV or only one search found the ion.", "check_in_a_second_code": "Psi4 1.11 repeated ωB97M-V's single points for 56 small molecules drawn at random, from its own first guess and with no search for the electronic state. Of 99 adiabatic ionisation energies and affinities, 88 agree within 0.02 eV (about 0.2% of an ionisation energy, or 1% of an affinity), and 9 differ by over 0.1 eV. In 8 of those Psi4's total energies are the higher, as they would be if it stopped in a higher state. The median difference is 0.3 meV. ", "ionisation": {"vertical_ionisation_energy": {"eV": {"ωB97M-V": 8.59, "PBE0-D3(BJ)": 8.57, "r²SCAN-D4": 8.52, "B2GP-PLYP-D3(BJ)": 8.8, "CCSD(T)": 8.74}, "agreement": "They agree on its sign, and span 0.28 eV (3% of ωB97M-V's).", "of_which_eV": {"spin–orbit": 0.0}}, "adiabatic_ionisation_energy": {"eV": {"ωB97M-V": 7.98, "PBE0-D3(BJ)": 7.97, "r²SCAN-D4": 8.0, "B2GP-PLYP-D3(BJ)": 8.19, "CCSD(T)": 8.18}, "agreement": "They agree on its sign, and span 0.22 eV (3% of ωB97M-V's).", "of_which_eV": {"zero-point": -0.01, "spin–orbit": 0.0}}, "the_ion's_relaxation_from_the_neutral's_structure_in_ωB97M-V_eV": -0.61, "the_orbital_that_is_emptied_in_ωB97M-V": {"percent_on": {"O 2p": 84, "Y 4d": 4, "beyond the free atoms' filled and partly filled shells": 7}, "rms_radius_Å": 1.3, "without_that_electron_it_is_a": "doublet"}}, "attachment": {"vertical_electron_affinity": {"eV": {"ωB97M-V": 0.84, "PBE0-D3(BJ)": 0.98, "r²SCAN-D4": 0.93, "B2GP-PLYP-D3(BJ)": 0.94, "CCSD(T)": 0.99}, "agreement": "They agree on its sign, and span 0.15 eV (18% of ωB97M-V's).", "of_which_eV": {"spin–orbit": 0.0}}, "adiabatic_electron_affinity": {"eV": {"ωB97M-V": 0.92, "PBE0-D3(BJ)": 1.05, "r²SCAN-D4": 1.02, "B2GP-PLYP-D3(BJ)": 1.04, "CCSD(T)": 1.09}, "agreement": "They agree on its sign, and span 0.17 eV (18% of ωB97M-V's).", "of_which_eV": {"zero-point": 0.02, "spin–orbit": 0.0}}, "anion's_vertical_detachment_energy": {"eV": {"ωB97M-V": 0.99, "PBE0-D3(BJ)": 1.11, "r²SCAN-D4": 1.06, "B2GP-PLYP-D3(BJ)": 1.06, "CCSD(T)": 1.12}, "agreement": "They agree on its sign, and span 0.13 eV (13% of ωB97M-V's).", "of_which_eV": {"spin–orbit": 0.0}}, "the_ion's_relaxation_from_the_neutral's_structure_in_ωB97M-V_eV": -0.06, "the_extra_electron's_orbital_in_the_relaxed_anion_in_ωB97M-V": {"percent_on": {"Y 5s": 60, "Y 4d": 6, "beyond the free atoms' filled and partly filled shells": 31}, "rms_radius_Å": 2.8, "without_that_electron_it_is_a": "singlet"}}, "breaking": {"a_threshold_is": "The least energy that an electron has to bring, for two parts at rest in their lowest forms. An ion can appear later than that, since no barrier or rate of breaking is calculated, and attachment happens only at the molecule's resonances, which aren't calculated either. A negative threshold means that the step gives out energy. To break a bond into neutrals or an ion pair, an electron usually has to excite the molecule first, which can take several eV more than the energy given. Only the breaks that are listed were calculated, and another, such as one within a ligand or the loss of H2 or HX, may need less.", "breaks": [{"parts": [{"species": "Y(OH)", "name": "hydroxoyttrium", "spins": {"Y(OH)": "singlet", "Y(OH)⁺": "doublet"}, "in_ωB97M-V_eV": {"adiabatic ionisation energy": 6.19}, "notes": ["The lowest form found of Y(OH)⁻ doesn't hold its electron in ωB97M-V."]}, {"species": "O", "name": "oxygen atom", "spins": {"O": "triplet", "O⁺": "quartet", "O⁻": "doublet"}, "in_ωB97M-V_eV": {"adiabatic ionisation energy": 13.79, "adiabatic electron affinity": 1.47}}], "thresholds": [{"bond dissociation energy at 0 K": "YO(OH) → Y(OH) + O", "eV": {"ωB97M-V": 6.0, "PBE0-D3(BJ)": 6.15, "r²SCAN-D4": 6.64, "B2GP-PLYP-D3(BJ)": 6.09, "CCSD(T)": 5.97}, "agreement": "They agree on its sign, and span 0.67 eV (11% of ωB97M-V's).", "of_which_eV": {"zero-point": -0.07, "spin–orbit": 0.0}}, {"dissociative ionisation": "e⁻ + YO(OH) → Y(OH)⁺ + O + 2 e⁻", "eV": {"ωB97M-V": 12.19, "PBE0-D3(BJ)": 12.14, "r²SCAN-D4": 12.44, "B2GP-PLYP-D3(BJ)": 12.19, "CCSD(T)": 12.21}, "agreement": "They agree on its sign, and span 0.30 eV (2% of ωB97M-V's).", "of_which_eV": {"zero-point": -0.05, "spin–orbit": 0.0}, "dissociation_energy_of_YO(OH)⁺_into_these_in_ωB97M-V_eV": 4.21}, {"dissociative ionisation": "e⁻ + YO(OH) → Y(OH) + O⁺ + 2 e⁻", "eV": {"ωB97M-V": 19.78, "PBE0-D3(BJ)": 19.98, "r²SCAN-D4": 20.33, "B2GP-PLYP-D3(BJ)": 19.74, "CCSD(T)": 19.47}, "agreement": "They agree on its sign, and span 0.86 eV (4% of ωB97M-V's).", "of_which_eV": {"zero-point": -0.07, "spin–orbit": 0.0}, "dissociation_energy_of_YO(OH)⁺_into_these_in_ωB97M-V_eV": 11.81}, {"dissociative attachment": "e⁻ + YO(OH) → Y(OH) + O⁻", "eV": {"ωB97M-V": 4.53, "PBE0-D3(BJ)": 4.79, "r²SCAN-D4": 5.15, "B2GP-PLYP-D3(BJ)": 4.71, "CCSD(T)": 4.57}, "agreement": "They agree on its sign, and span 0.62 eV (14% of ωB97M-V's).", "of_which_eV": {"zero-point": -0.07, "spin–orbit": 0.0}, "dissociation_energy_of_YO(OH)⁻_into_these_in_ωB97M-V_eV": 5.45}, {"ion pair": "e⁻ + YO(OH) → Y(OH)⁺ + O⁻ + e⁻", "eV": {"ωB97M-V": 10.72, "PBE0-D3(BJ)": 10.77, "r²SCAN-D4": 10.95, "B2GP-PLYP-D3(BJ)": 10.82, "CCSD(T)": 10.82}, "agreement": "They agree on its sign, and span 0.23 eV (2% of ωB97M-V's).", "of_which_eV": {"zero-point": -0.05, "spin–orbit": 0.0}}]}, {"parts": [{"species": "YO", "name": "yttrium monoxide", "spins": {"YO": "doublet", "YO⁺": "singlet", "YO⁻": "singlet"}, "in_ωB97M-V_eV": {"adiabatic ionisation energy": 5.99, "adiabatic electron affinity": 1.32}}, {"species": "OH", "name": "hydroxyl radical", "spins": {"OH": "doublet", "OH⁺": "triplet", "OH⁻": "singlet"}, "in_ωB97M-V_eV": {"adiabatic ionisation energy": 12.98, "adiabatic electron affinity": 1.7}}], "thresholds": [{"bond dissociation energy at 0 K": "YO(OH) → YO + OH", "eV": {"ωB97M-V": 4.66, "PBE0-D3(BJ)": 4.46, "r²SCAN-D4": 4.55, "B2GP-PLYP-D3(BJ)": 4.54, "CCSD(T)": 4.56}, "agreement": "They agree on its sign, and span 0.20 eV (4% of ωB97M-V's).", "of_which_eV": {"zero-point": -0.11, "spin–orbit": 0.0}}, {"dissociative ionisation": "e⁻ + YO(OH) → YO⁺ + OH + 2 e⁻", "eV": {"ωB97M-V": 10.65, "PBE0-D3(BJ)": 10.58, "r²SCAN-D4": 10.61, "B2GP-PLYP-D3(BJ)": 10.67, "CCSD(T)": 10.67}, "agreement": "They agree on its sign, and span 0.09 eV (1% of ωB97M-V's).", "of_which_eV": {"zero-point": -0.11, "spin–orbit": 0.0}, "dissociation_energy_of_YO(OH)⁺_into_these_in_ωB97M-V_eV": 2.67}, {"dissociative ionisation": "e⁻ + YO(OH) → YO + OH⁺ + 2 e⁻", "eV": {"ωB97M-V": 17.64, "PBE0-D3(BJ)": 17.41, "r²SCAN-D4": 17.54, "B2GP-PLYP-D3(BJ)": 17.47, "CCSD(T)": 17.48}, "agreement": "They agree on its sign, and span 0.23 eV (1% of ωB97M-V's).", "of_which_eV": {"zero-point": -0.15, "spin–orbit": 0.0}, "dissociation_energy_of_YO(OH)⁺_into_these_in_ωB97M-V_eV": 9.66}, {"dissociative attachment": "e⁻ + YO(OH) → YO⁻ + OH", "eV": {"ωB97M-V": 3.34, "PBE0-D3(BJ)": 3.27, "r²SCAN-D4": 3.46, "B2GP-PLYP-D3(BJ)": 3.3, "CCSD(T)": 3.18}, "agreement": "They agree on its sign, and span 0.28 eV (8% of ωB97M-V's).", "of_which_eV": {"zero-point": -0.12, "spin–orbit": 0.0}, "dissociation_energy_of_YO(OH)⁻_into_these_in_ωB97M-V_eV": 4.27}, {"dissociative attachment": "e⁻ + YO(OH) → YO + OH⁻", "eV": {"ωB97M-V": 2.96, "PBE0-D3(BJ)": 2.88, "r²SCAN-D4": 2.94, "B2GP-PLYP-D3(BJ)": 2.81, "CCSD(T)": 2.78}, "agreement": "They agree on its sign, and span 0.18 eV (6% of ωB97M-V's).", "of_which_eV": {"zero-point": -0.11, "spin–orbit": 0.0}, "dissociation_energy_of_YO(OH)⁻_into_these_in_ωB97M-V_eV": 3.88}, {"ion pair": "e⁻ + YO(OH) → YO⁺ + OH⁻ + e⁻", "eV": {"ωB97M-V": 8.95, "PBE0-D3(BJ)": 9.0, "r²SCAN-D4": 9.0, "B2GP-PLYP-D3(BJ)": 8.93, "CCSD(T)": 8.89}, "agreement": "They agree on its sign, and span 0.11 eV (1% of ωB97M-V's).", "of_which_eV": {"zero-point": -0.11, "spin–orbit": 0.0}}]}], "notes": ["In ωB97M-V the lowest dissociative ionisation here is e⁻ + YO(OH) → YO⁺ + OH + 2 e⁻, at 10.65 eV. It's the lowest in the other methods too.", "In ωB97M-V the lowest dissociative attachment here is e⁻ + YO(OH) → YO + OH⁻, at 2.96 eV. It's the lowest in the other methods too."]}, "structures": [{"species": "YO(OH)", "spin": "singlet", "starts_relaxed": {"by the learned potential": 24, "by DFT": 5}, "in_ωB97X-D3(BJ)": {"parts": [{"part": "Y", "count": 1, "Hirshfeld_charge_e": 0.99}, {"part": "O", "count": 1, "distances_Å": {"Y–O": 1.818}, "Hirshfeld_charge_e": -0.65}, {"part": "OH", "count": 1, "distances_Å": {"Y–O": 2.066}, "Hirshfeld_charge_e": -0.35}], "angles_degrees": {"O–Y–O": [119]}, "zero_point_energy_eV": 0.401, "harmonic_wavenumbers_cm⁻¹": "148 421 478 589 855 3973", "atoms_Å": "Y 0.000 0.000 0.000; O -1.483 -0.657 -0.821; O -0.043 0.316 2.041; H -0.585 0.254 2.825"}}, {"species": "YO(OH)⁺", "spin": "doublet", "⟨S²⟩_in_ωB97M-V": 0.76, "starts_relaxed": {"by the learned potential": 20, "by DFT": 6}, "in_ωB97X-D3(BJ)": {"parts": [{"part": "Y", "count": 1, "Hirshfeld_charge_e": 1.44, "Hirshfeld_spin": 0.04}, {"part": "O", "count": 1, "distances_Å": {"Y–O": 2.02}, "Hirshfeld_charge_e": -0.26, "Hirshfeld_spin": 0.94}, {"part": "OH", "count": 1, "distances_Å": {"Y–O": 1.922}, "Hirshfeld_charge_e": -0.18, "Hirshfeld_spin": 0.02}], "angles_degrees": {"O–Y–O": [109]}, "zero_point_energy_eV": 0.393, "harmonic_wavenumbers_cm⁻¹": "130 420 487 624 746 3925", "atoms_Å": "Y 0.000 0.000 0.000; O -1.799 -0.656 -0.641; O -0.008 0.079 1.921; H -0.124 0.079 2.873"}}, {"species": "YO(OH)⁻", "spin": "doublet", "⟨S²⟩_in_ωB97M-V": 0.75, "starts_relaxed": {"by the learned potential": 20, "by DFT": 6}, "in_ωB97X-D3(BJ)": {"parts": [{"part": "Y", "count": 1, "Hirshfeld_charge_e": 0.13, "Hirshfeld_spin": 0.99}, {"part": "O", "count": 1, "distances_Å": {"Y–O": 1.86}, "Hirshfeld_charge_e": -0.72, "Hirshfeld_spin": 0.0}, {"part": "OH", "count": 1, "distances_Å": {"Y–O": 2.128}, "Hirshfeld_charge_e": -0.41, "Hirshfeld_spin": 0.01}], "angles_degrees": {"O–Y–O": [115]}, "zero_point_energy_eV": 0.383, "harmonic_wavenumbers_cm⁻¹": "152 374 397 508 784 3955", "atoms_Å": "Y 0.000 0.000 0.000; O -1.603 -0.705 -0.627; O 0.065 0.363 2.096; H -0.559 0.240 2.810"}}], "run_times": ["search over shapes, conformers and spins, with the learned potential OrbMol-v2, 3 runs (2 to 4 atoms): 11 to 12 s each on 4 vCPUs (AMD EPYC).", "ωB97X-D3(BJ) relaxations of a neutral species, with its vibrations, and its single points in four functionals and with spin–orbit coupling, and its ions at that structure, its Hartree–Fock orbitals and its dipole in small fields, in PySCF, 5 runs (1 to 4 atoms): 21 to 196 s each on 4 vCPUs (AMD EPYC).", "CCSD(T) in a quadruple-zeta basis, in PySCF, 3 runs (4 atoms): 62 to 186 s each on 8 vCPUs (AMD EPYC).", "search over the ions' shapes, conformers and spins, with the learned potential OrbMol-v2, 2 runs (3 to 4 atoms): 14 to 25 s each on 4 vCPUs (AMD EPYC).", "ωB97X-D3(BJ) relaxations of a cation, with its vibrations, and its single points in four functionals and with spin–orbit coupling, in PySCF, 5 runs (1 to 4 atoms): 7 to 146 s each on 4 vCPUs (AMD EPYC).", "ωB97X-D3(BJ) relaxations of an anion, with its vibrations, and its single points in four functionals and with spin–orbit coupling, in PySCF, 4 runs (1 to 4 atoms): 10 to 262 s each on 4 vCPUs (AMD EPYC).", "CCSD(T) in a quadruple-zeta basis, in PySCF, 11 runs (1 to 3 atoms): 5 to 48 s each on 4 vCPUs (AMD EPYC).", "ωB97X-D3(BJ) relaxations of an anion, in PySCF (3 atoms): 123 s on 4 vCPUs (AMD EPYC)."]}